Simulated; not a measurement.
{"material": "amorphous SiO₂/largely crystalline HfO₂ with an oxide layer of 50% Be and 50% In", "family": "dipole layers between amorphous silica and largely crystalline hafnia", "design": {"dopant": "Be", "codopant": "In", "share": 50}, "added_cations_1e14_per_cm2": {"Be": 3.63, "In": 3.63}, "method": "Learned potentials made this structure. NEP89 quenched the two films, and PET-MAD relaxed them, and then, with every mass set to 25 u, melted the middle of the stack at 5000 K, held it at 3200 K for 4.5 ps, cooled it to 1400 K in 9 ps and then to 100 K, and relaxed it. r²SCAN at 500 eV (PAW, Γ point, dipole correction) then relaxed it for up to 12 steps, towards 0.12 eV/Å. Atoms tagged 0 stayed where the potentials put them, and those tagged 2 moved as one body. The undoped stacks' and crystalline oxides' values were calculated beforehand in the DFT code, with the same PAW files. A threshold shift is the vacuum step of a blank, which is the same stack with a layer of HfO₂, less this stack's.", "check_against_measurements": "This method missed its check: for six elements, differences between mean shifts were 0.32 V off, where 0.25 was allowed and predicting no change gives 0.44. That supports a large change's direction, and not its size. The other quantities are unchecked. No measured shift was compared for Be. No measured shift was compared for In.", "limits": "There is no silicon channel, gate metal or fixed charge, and the layer was put at the interface by hand. The potentials have no explicit long-range electrostatics. PET-MAD's energies favour large dipoles more than r²SCAN's do, so it probably exaggerates differences between layers. The slab's free faces can set its gap. The melt's height is fixed by an assumed volume for each oxide, which the added thickness mostly repeats.", "note": "This is one small glass. Its step scatters from glass to glass by 0.6 to 1.2 V, depending on the layer, so only the mean of many is a prediction. A state's shares are as the DFT code divides it among the atoms, and another division would give other shares.", "zero_of_the_shifts": "The blank only adds HfO₂ to HfO₂, which should shift nothing, yet its vacuum step lies 0.26 ± 0.05 V from that of the stack with no layer, for an unknown cause. So the zero of these shifts is unsure by about that much, and those from the blank were mostly more negative than the measured ones. This layer's mean shift is negative from the blank and positive from the stack with no layer, so the calculation doesn't show which way it moves a threshold.", "threshold_shift_of_all_cells_V": {"mean": -0.078, "standard_error": 0.077, "cells": 125, "mean_from_the_stack_with_no_layer": 0.182}, "r2SCAN": {"vacuum_step_hafnia_less_silica_eV": -1.28, "slab_gap_eV": 3.896, "highest_filled_state_shares": {"O": 0.95, "Si": 0.0, "Hf": 0.04, "Be": 0.0, "In": 0.01}, "lowest_empty_state_shares": {"O": 0.57, "Si": 0.01, "Hf": 0.12, "Be": 0.03, "In": 0.28}, "threshold_shift_V": 0.274, "largest_force_left_eV_per_angstrom": 0.076, "dopants": {"Be": {"effective_coordination_number": 2.99, "oxygen_bond_angstrom": 1.553, "share_of_its_oxygens_on_Si": 0.25, "share_of_its_oxygens_on_Hf": 0.83}, "In": {"effective_coordination_number": 5.04, "oxygen_bond_angstrom": 2.144, "share_of_its_oxygens_on_Si": 0.11, "share_of_its_oxygens_on_Hf": 0.95}}, "Si_O_Si_bridges": 45, "oxygens_on_one_Si": 6, "O_O_bonds": 0}, "structure_from_the_learned_potentials": {"cell_angstrom": [10.5, 10.5, 28.0], "elements": "O Si O Si O O O O O O Si O Si O O O O Si O Si O O O Si O O Si O O O O Si Si Si O O Si O Si O O O O O O O Si Si Si O Si O Si Si O Si O O O O Si O Si Si O O O O O O Si O O Hf O O Hf Hf Hf Hf O Hf O O Hf O Hf Hf Hf Hf O Hf O O O Hf O O Hf Hf O O O O O O O O O O O Hf Hf O O O O O Hf O Hf Hf O Hf Hf O O O Hf O O O O O O O Hf O O O O O O O O Be In O O O O Be In O In In O Be O O O Be", "tags": "011100111010010010100100011001100000111000110001110100000111101111111011211212222112122221111221122112222122121211212221211211122221121111121211111111111111111111", "positions_angstrom": [[3.092, 1.121, 7.471], [9.005, 9.9, 12.322], [5.234, 5.809, 9.794], [6.392, 9.074, 10.909], [2.183, 6.984, 5.68], [3.866, 6.94, 7.72], [2.023, 2.161, 9.489], [0.222, 7.448, 10.17], [3.529, 1.296, 11.591], [9.058, 6.115, 8.389], [0.896, 8.958, 10.497], [5.565, 9.463, 7.313], [1.804, 0.98, 8.436], [10.441, 4.598, 9.47], [3.583, 2.873, 5.657], [0.832, 9.074, 6.318], [9.599, 2.231, 10.101], [8.568, 6.41, 6.879], [1.546, 10.017, 9.368], [7.041, 9.083, 7.874], [3.903, 4.361, 7.954], [2.565, 9.992, 17.282], [1.005, 6.893, 7.991], [4.42, 4.039, 6.44], [9.868, 6.897, 5.989], [4.124, 7.786, 14.066], [4.8, 0.612, 12.274], [9.535, 0.22, 5.31], [8.294, 2.97, 7.94], [10.307, 3.447, 12.401], [1.964, 8.659, 11.672], [8.001, 0.454, 5.843], [0.483, 0.132, 6.045], [3.167, 1.306, 5.866], [6.786, 10.088, 5.105], [8.024, 4.979, 6.256], [2.549, 5.244, 11.432], [5.507, 7.825, 11.396], [7.824, 4.648, 12.019], [7.524, 7.674, 7.12], [7.779, 2.079, 5.664], [0.487, 0.898, 7.492], [7.032, 8.866, 9.448], [9.067, 5.63, 12.461], [7.997, 10.326, 7.372], [5.934, 3.531, 6.646], [3.774, 6.914, 6.076], [9.056, 3.582, 9.367], [2.3, 2.136, 11.081], [0.04, 10.286, 16.775], [7.532, 3.424, 6.588], [3.896, 5.836, 12.106], [3.947, 5.738, 8.827], [5.308, 9.598, 5.716], [4.627, 8.132, 5.364], [0.841, 7.464, 6.468], [4.285, 0.281, 5.298], [7.781, 3.428, 13.1], [5.46, 10.366, 10.983], [10.074, 9.641, 11.165], [10.028, 2.041, 11.653], [4.343, 5.45, 5.612], [0.016, 6.24, 9.098], [5.288, 6.241, 11.371], [7.979, 4.187, 10.45], [1.26, 5.706, 12.32], [2.554, 3.649, 11.529], [2.643, 5.726, 9.863], [8.931, 1.063, 12.379], [1.712, 0.873, 5.233], [10.466, 4.962, 12.961], [7.504, 1.592, 15.025], [3.816, 3.151, 20.888], [6.474, 8.637, 17.262], [9.848, 3.714, 17.035], [9.016, 8.398, 22.843], [2.381, 8.943, 13.581], [10.313, 3.146, 22.471], [2.402, 8.399, 21.37], [5.065, 3.147, 22.472], [6.537, 10.147, 21.081], [9.133, 0.169, 15.343], [2.646, 8.28, 19.265], [9.066, 6.646, 20.885], [9.218, 10.222, 18.704], [9.016, 1.4, 22.843], [10.313, 6.646, 22.471], [10.314, 10.146, 22.472], [7.65, 1.397, 21.367], [0.968, 4.892, 16.502], [10.443, 6.376, 17.354], [3.647, 3.37, 18.748], [5.465, 0.057, 17.772], [9.065, 10.146, 20.886], [3.767, 8.4, 22.846], [6.659, 5.16, 17.331], [7.697, 6.937, 17.3], [3.767, 4.904, 22.847], [2.401, 4.9, 21.371], [3.885, 6.581, 18.712], [5.107, 8.272, 18.753], [0.958, 4.897, 22.893], [3.767, 1.4, 22.845], [9.017, 4.899, 22.844], [1.288, 6.649, 21.082], [2.711, 4.524, 15.33], [9.067, 3.147, 20.884], [6.21, 8.396, 22.891], [5.794, 1.633, 12.942], [6.538, 3.146, 21.082], [2.18, 1.876, 15.567], [5.064, 10.146, 22.472], [1.498, 1.227, 17.39], [10.385, 8.544, 18.746], [6.209, 1.397, 22.894], [5.145, 6.568, 16.861], [1.288, 3.147, 21.084], [1.288, 10.149, 21.083], [7.651, 4.897, 21.367], [10.384, 1.505, 18.652], [2.4, 1.398, 21.371], [9.1, 6.925, 18.752], [10.138, 1.836, 14.899], [7.65, 8.398, 21.368], [3.862, 9.914, 18.806], [2.855, 1.376, 19.102], [7.923, 1.294, 19.304], [3.816, 10.148, 20.887], [5.064, 6.646, 22.471], [6.537, 6.647, 21.08], [3.817, 6.65, 20.887], [8.14, 4.989, 19.106], [7.866, 8.565, 19.225], [0.959, 8.397, 22.895], [7.11, 4.681, 15.532], [4.386, 2.801, 16.853], [8.87, 3.006, 18.72], [5.094, 4.811, 18.728], [1.314, 10.442, 14.097], [0.959, 1.396, 22.895], [1.692, 7.752, 15.089], [6.209, 4.896, 22.893], [6.028, 9.092, 15.437], [1.964, 3.345, 17.529], [7.205, 3.083, 17.605], [5.057, 8.968, 14.313], [1.242, 8.244, 17.114], [2.62, 4.968, 19.35], [8.03, 10.086, 17.012], [9.225, 9.424, 13.848], [7.589, 9.256, 11.954], [7.058, 2.108, 13.507], [6.115, 1.608, 16.631], [2.493, 6.42, 17.228], [3.592, 6.385, 15.37], [8.756, 3.54, 15.148], [4.271, 10.052, 13.412], [3.066, 3.112, 15.967], [1.013, 1.416, 11.748], [6.467, 5.492, 12.133], [10.473, 4.858, 14.598], [1.125, 1.339, 14.596]]}, "structure_after_r2SCAN": {"cell_angstrom": [10.5, 10.5, 28.0], "elements": "O Si O Si O O O O O O Si O Si O O O O Si O Si O O O Si O O Si O O O O Si Si Si O O Si O Si O O O O O O O Si Si Si O Si O Si Si O Si O O O O Si O Si Si O O O O O O Si O O Hf O O Hf Hf Hf Hf O Hf O O Hf O Hf Hf Hf Hf O Hf O O O Hf O O Hf Hf O O O O O O O O O O O Hf Hf O O O O O Hf O Hf Hf O Hf Hf O O O Hf O O O O O O O Hf O O O O O O O O Be In O O O O Be In O In In O Be O O O Be", "tags": "011100111010010010100100011001100000111000110001110100000111101111111011211212222112122221111221122112222122121211212221211211122221121111121211111111111111111111", "positions_angstrom": [[3.092, 1.121, 7.471], [9.098, 9.96, 12.287], [5.252, 5.86, 9.765], [6.49, 9.175, 10.888], [2.183, 6.984, 5.68], [3.866, 6.94, 7.72], [1.989, 2.219, 9.437], [0.226, 7.493, 10.155], [3.63, 1.36, 11.383], [9.058, 6.115, 8.389], [0.935, 8.989, 10.463], [5.565, 9.463, 7.313], [1.804, 0.98, 8.436], [10.469, 4.62, 9.45], [3.583, 2.873, 5.657], [0.832, 9.074, 6.318], [9.599, 2.283, 10.108], [8.568, 6.41, 6.879], [1.599, 10.033, 9.336], [7.041, 9.083, 7.874], [3.903, 4.361, 7.954], [2.818, 10.299, 17.117], [1.005, 6.893, 7.991], [4.42, 4.039, 6.44], [9.868, 6.897, 5.989], [4.342, 8.029, 13.938], [4.936, 0.827, 12.143], [9.535, 0.22, 5.31], [8.294, 2.97, 7.94], [10.384, 3.578, 12.324], [2.021, 8.723, 11.625], [8.001, 0.454, 5.843], [0.483, 0.132, 6.045], [3.167, 1.306, 5.866], [6.786, 10.088, 5.105], [8.024, 4.979, 6.256], [2.643, 5.313, 11.416], [5.504, 7.974, 11.299], [7.894, 4.81, 11.915], [7.524, 7.674, 7.12], [7.779, 2.079, 5.664], [0.487, 0.898, 7.492], [7.125, 8.887, 9.443], [9.162, 5.782, 12.298], [7.997, 10.326, 7.372], [5.934, 3.531, 6.646], [3.774, 6.914, 6.076], [9.071, 3.618, 9.338], [2.366, 2.226, 11.008], [0.279, 10.589, 16.629], [7.532, 3.424, 6.588], [3.976, 5.943, 12.083], [3.947, 5.738, 8.827], [5.308, 9.598, 5.716], [4.627, 8.132, 5.364], [0.841, 7.464, 6.468], [4.285, 0.281, 5.298], [7.89, 3.602, 12.996], [5.684, 10.548, 10.921], [10.132, 9.733, 11.095], [10.098, 2.14, 11.642], [4.343, 5.45, 5.612], [0.015, 6.263, 9.101], [5.342, 6.379, 11.312], [7.989, 4.289, 10.367], [1.347, 5.82, 12.225], [2.676, 3.716, 11.505], [2.664, 5.765, 9.848], [9.026, 1.133, 12.39], [1.712, 0.873, 5.233], [10.539, 5.11, 12.839], [7.683, 1.793, 14.871], [4.114, 3.464, 20.722], [6.723, 8.917, 17.084], [10.114, 3.969, 16.88], [9.315, 8.71, 22.677], [2.549, 9.144, 13.481], [10.612, 3.459, 22.305], [2.7, 8.711, 21.204], [5.364, 3.459, 22.306], [6.835, 10.459, 20.914], [9.376, 0.382, 15.171], [2.919, 8.581, 19.092], [9.364, 6.958, 20.719], [9.475, 10.519, 18.535], [9.315, 1.712, 22.676], [10.612, 6.958, 22.304], [10.613, 10.458, 22.306], [7.949, 1.709, 21.201], [1.195, 5.168, 16.313], [10.732, 6.632, 17.248], [3.9, 3.672, 18.574], [5.731, 0.352, 17.635], [9.364, 10.458, 20.719], [4.066, 8.712, 22.68], [6.936, 5.464, 17.156], [7.981, 7.238, 17.13], [4.065, 5.216, 22.681], [2.699, 5.212, 21.205], [4.162, 6.878, 18.544], [5.367, 8.573, 18.576], [1.256, 5.209, 22.727], [4.065, 1.712, 22.679], [9.315, 5.211, 22.677], [1.587, 6.961, 20.916], [2.925, 4.787, 15.14], [9.366, 3.46, 20.718], [6.508, 8.708, 22.725], [5.866, 1.915, 12.804], [6.837, 3.459, 20.916], [2.383, 2.161, 15.384], [5.363, 10.458, 22.306], [1.738, 1.529, 17.231], [10.648, 8.844, 18.575], [6.508, 1.709, 22.727], [5.438, 6.873, 16.693], [1.586, 3.46, 20.917], [1.586, 10.461, 20.917], [7.95, 5.209, 21.201], [10.65, 1.8, 18.511], [2.699, 1.711, 21.205], [9.368, 7.22, 18.593], [10.338, 2.075, 14.747], [7.949, 8.71, 21.202], [4.124, 10.226, 18.642], [3.125, 1.68, 18.939], [8.185, 1.595, 19.132], [4.114, 10.46, 20.721], [5.363, 6.958, 22.305], [6.836, 6.959, 20.914], [4.115, 6.962, 20.721], [8.407, 5.289, 18.942], [8.143, 8.866, 19.067], [1.257, 8.71, 22.729], [7.34, 4.97, 15.359], [4.612, 3.085, 16.665], [9.136, 3.301, 18.563], [5.358, 5.095, 18.53], [1.487, 10.645, 14.01], [1.257, 1.709, 22.729], [1.886, 7.962, 14.965], [6.508, 5.208, 22.727], [6.229, 9.408, 15.283], [2.22, 3.642, 17.359], [7.484, 3.37, 17.414], [5.234, 9.235, 14.19], [1.523, 8.527, 16.98], [2.89, 5.274, 19.183], [8.282, 10.354, 16.845], [9.409, 9.492, 13.795], [7.677, 9.29, 11.962], [7.164, 2.3, 13.399], [6.338, 1.901, 16.484], [2.788, 6.699, 17.062], [3.88, 6.598, 15.22], [8.932, 3.73, 15.037], [4.419, 10.289, 13.296], [3.28, 3.386, 15.796], [1.093, 1.535, 11.731], [6.567, 5.693, 12.057], [10.595, 5.08, 14.467], [1.33, 1.574, 14.445]]}, "run_times": ["melt and quench of 2 cells with the learned potential PET-MAD, 64 runs (162 atoms): 2,107 to 5,176 s each on 4 vCPUs (AMD EPYC, Intel Xeon).", "r²SCAN relaxation, 128 runs (162 atoms): 114 to 849 s each on 16 vCPUs (AMD EPYC, Intel Xeon).", "HSE06 single point, 4 runs (162 atoms): 663 to 802 s each on 16 vCPUs (Intel Xeon)."]}